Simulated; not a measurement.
{"formula": "Sr2ScMg3Sn4", "space_group": "P-4m2", "property": "Bader charges", "method": {"name": "r²SCAN, with Bader's analysis of the density", "program": "our DFT code", "known_error": "In our tests on over 100 crystals, our DFT code's and VASP's mean charges of an element differed by 0.01 e in the median, and by about 0.3 e at most, in perchlorates, where our DFT code's match a calculation with all the electrons."}, "notes": ["Sites are numbered by element in the order of the structure's list, and are given only where an element's atoms differ by 0.05 e or more.", "A Bader charge is not an oxidation state: in a salt it's usually smaller, and in an alloy it also counts how the atoms share the space.", "Our own script averages the atoms' charges, and gives any maximum of the density on a bond between two like atoms of a non-metal or metalloid to those atoms.", "Electrons between the atoms, as in an electride, count as an atom's unless the density has a maximum there.", "The values leave out spin–orbit coupling."], "structure": {"cell": {"a": 4.899, "c": 11.867}, "sites": [["Sr", "2g", 0, 0.5, 0.2699], ["Sc", "1a", 0, 0, 0], ["Mg", "1b", 0.5, 0.5, 0], ["Mg", "2g", 0, 0.5, 0.6288], ["Sn", "1c", 0.5, 0.5, 0.5], ["Sn", "1d", 0, 0, 0.5], ["Sn", "2g", 0, 0.5, 0.8637]], "relaxed_in": "r²SCAN", "starting_structure": "a calculated one from the Alexandria database"}, "values": {"mean_charges_e": {"Sr": 1.4, "Sc": 1.42, "Mg": 1.44, "Sn": -2.14}, "charges_of_unlike_sites_e": {"Sn1": -1.67, "Sn2": -1.66, "Sn3": -2.61}, "mean_basin_volumes_Å3": {"Sr": 22.7, "Sc": 15.0, "Mg": 8.2, "Sn": 50.0}}, "ground_state": {"method": "r²SCAN", "program": "our DFT code", "energy_above_hull_meV_per_atom": 63, "magnetic_order": "none"}, "run_times": {"this_property": ["Our DFT code, r²SCAN single point with Bader charges (10 atoms, 294 k-points): 33 s on 4 vCPUs (AMD EPYC)."]}}